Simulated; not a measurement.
{"fragment": "CC(O)CC(CF3)O", "formula": "C5O2F3", "face": "θ-CuAl₂(101)", "about": "Part of a network of reactions for the thermal atomic layer deposition of CuAl2 on itself. The slab was cut from the crystal at rev-vdW-DF2's lattice (a = 6.044, c = 4.870 Å), and is 6.3 Å thick, with its lowest 42% of atoms held and Al and Cu outermost. In rev-vdW-DF2 its surface energy is 20% above that of the lowest face that was tried, (001), at chemical potentials midway between those of the film's equilibria with its two neighbouring solids. In rev-vdW-DF2's tests of this slab with Cl, CO and an adatom, a finer k-mesh than the energies' moved an energy of adsorption by up to 0.03 eV (2.5%), a wider cell (where the site was the same) by 0.01 eV (1.1%), and more held layers by 0.11 eV (10.4%), where the percentages are of those energies' mean size. By rev-vdW-DF2's static energies this ending would take up more Al even at the film's Al-poor limit, so a lone fragment here binds to a face that would probably be partly covered. The film is taken to be this form of the crystal, though it may grow in another, or be amorphous.", "method": "Plane-wave PAW DFT. rev-vdW-DF2 made the structures and vibrations, from starts that learned potentials proposed, and r²SCAN+rVV10, optB88-vdW and RPBE are single points on those structures. optB88-vdW is close kin to rev-vdW-DF2, so their agreement shows little, and RPBE has no dispersion, so it binds large fragments too weakly. A star marks what is adsorbed. Each fragment is alone in its cell on a clean face, where a film that grows is crowded and rough. Energies are electronic, with no zero-point energy unless they say so. The slab is Al64Cu32, with its lowest 40 atoms held, in a cell of 1.88 nm² by 22.5 Å, with a dipole correction. Its k-mesh is 2×2 shifted for structures and 2×2 shifted for energies, which are extrapolated from a Gaussian smearing of 0.2 eV. Each energy had a search for lower electronic states. rev-vdW-DF2's also tested for a magnet, and the other methods have spin only where it found one. Free molecules and solids were relaxed in rev-vdW-DF2 too, in cells and meshes of their own, and each method has one cutoff for them and the slab. Atoms count as bonded within 1.22 times the sum of their covalent radii plus 0.1 Å, and hollows of different stacking aren't told apart. Wavenumbers are with the slab held still, so by the reduced mass the stretch of a bond to one of its atoms is too low, by up to about half where that atom is much the lighter.", "search": "The learned potential PET-MAD relaxed 112 starts, which were made by docking it at random sites. It then tried 96 changes to the lowest. Another learned potential relaxed 144 more starts. DFT relaxed 4 of the proposed structures.", "known_errors": ["Against 9 binding energies of H, O and small molecules on Ru, Rh and Ir, derived from measurements, the mean absolute error was 0.33 eV (29% of the mean size) in rev-vdW-DF2, 0.49 (43%) in r²SCAN+rVV10, 0.33 (29%) in optB88-vdW and 0.29 (25%) in RPBE. In rev-vdW-DF2, all of them were too strong. RPBE's error is mostly that of NH₃ and two alkanes, which it binds too weakly or not at all. In rev-vdW-DF2, 7 differences between them of over 0.2 eV (0.61 on average) were 25% off, and 100% had the right sign. So rev-vdW-DF2 missed our pass mark (0.2 eV and 25%, with differences under 50% off and 85% right in sign). Trends between faces are barely tested. No measured case had a halogen, a precursor or a large ligand, or was on Mo or a compound.", "A random 75 early fragments were searched again, about three times as hard and from another seed. In rev-vdW-DF2 that found a state over 0.1 eV lower (3% of a mean formation energy) in 6 of them, by at most 0.8 eV. The larger ones among them had had about 50 to 65 starts on PET-MAD, where later ones have 112."], "first_starts_that_became_something_else_on_PET-MAD": {"cyclo[C(C(CF3)(O))C(O)C]*": 12, "CF3C(O)CCCO*": 6, "CCCC(CF3)O* + O*": 5, "cyclo[C(C(CF2)(O))C(O)C]* + F*": 3, "others": 9}, "formation_energy_eV": {"reaction": "5 CH4(g) + 2 H2O(g) + 3 HF(g) → CC(O)CC(CF3)O* + 13.5 H2(g)", "rev-vdW-DF2": 7.9, "r²SCAN+rVV10": 8.65, "optB88-vdW": 7.55, "RPBE": 10.43, "range": "2.88 eV, 33% of their mean size (1.10 eV without RPBE)", "signs": "agree"}, "in_rev-vdW-DF2": {"bonded": "C to 3 Al; O to 1 Al (×2); C to 1 Al and 1 Cu", "bonds_to_the_slab_Å": {"C1–Al(s)": [1.99, 2.05, 2.09], "O3–Al(s)": [1.82], "C4–Cu(s)": [2.05], "C4–Al(s)": [2.15], "O6–Al(s)": [1.85]}, "own_bonds_Å": {"C1–C2": 1.42, "C2–O3": 1.33, "C2–C4": 1.47, "C4–C5": 1.38, "C5–O6": 1.31, "C5–C7": 1.53, "C7–F8": 1.35, "C7–F9": 1.36, "C7–F10": 1.35}, "bader_charge_e": -3.77, "bader_charges_e": {"C1": -1.76, "C2": 0.64, "O3": -1.31, "C4": -0.63, "C5": 0.69, "O6": -1.3, "C7": 1.77, "F8": -0.63, "F9": -0.62, "F10": -0.62}, "work_function_eV": {"clean": 4.58, "with_it": 4.88}, "d_band_centre_of_the_bonded_atoms_when_clean_eV": -3.3, "largest_move_of_a_slab_atom_Å": 0.54, "poses_and_their_eV_above_it_on_the_structures_mesh": [["C to 3 Al; O to 1 Al (×2); C to 1 Al and 1 Cu", 0.0], ["C to 3 Al; O to 1 Al (×2); C to 1 Al and 1 Cu", 0.19], ["C to 3 Al and 1 Cu; C to 2 Al; O to 1 Al (×2); C to 1 Al and 1 Cu", 0.26]], "structure_Å": "C1 0.00 0.00 0.08; C2 -0.37 -1.12 0.87; O3 -1.60 -1.28 1.34; C4 0.53 -2.28 0.89; C5 0.89 -3.14 1.91; O6 1.64 -4.20 1.73; C7 0.45 -2.94 3.37; F8 0.20 -1.65 3.64; F9 -0.68 -3.65 3.60; F10 1.39 -3.37 4.23; Al(s) 0.23 -0.71 -1.87; Al(s) -0.76 1.80 -0.27; Al(s) 1.95 0.62 -0.08; Al(s) -2.78 -1.02 -0.02; Al(s) -0.20 -3.43 -0.78; Cu(s) 2.09 -2.05 -0.41; Al(s) 2.42 -4.48 0.08"}, "run_times": ["a search for a fragment's poses with the learned potential PET-MAD (106 atoms): 1,361 s on 16 vCPUs (Intel Xeon).", "relaxations with a learned potential, and not DFT (106 atoms): 26 s on one shared H100.", "rev-vdW-DF2 relaxation of a slab, 5 runs (96 to 106 atoms): 142 to 479 s each on 16 vCPUs (Intel Xeon).", "rev-vdW-DF2 single point on a slab, with a search for lower electronic states, 3 runs (96 to 106 atoms): 22 to 177 s each on 16 vCPUs (AMD EPYC).", "r²SCAN+rVV10 single point on a slab, with a search for lower electronic states, 2 runs (96 to 106 atoms): 81 to 100 s each on 16 vCPUs (AMD EPYC).", "optB88-vdW single point on a slab, with a search for lower electronic states, 2 runs (96 to 106 atoms): 64 to 86 s each on 16 vCPUs (Intel Xeon).", "RPBE single point on a slab, with a search for lower electronic states, 2 runs (96 to 106 atoms): 20 to 28 s each on 16 vCPUs (AMD EPYC).", "rev-vdW-DF2 force constants of an adsorbate by finite differences in the DFT code, 2 runs (106 atoms): 715 to 785 s each on 16 vCPUs (Intel Xeon)."]}